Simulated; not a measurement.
{"formula": "RhZnGe", "space_group": "I4/mmm", "property": "Bader charges", "method": {"name": "r²SCAN, with Bader's analysis of the density", "program": "our DFT code", "known_error": "In our tests on over 100 crystals, our DFT code's and VASP's mean charges of an element differed by 0.01 e in the median, and by about 0.3 e at most, in perchlorates, where our DFT code's match a calculation with all the electrons."}, "notes": ["A Bader charge is not an oxidation state: in a salt it's usually smaller, and in an alloy it also counts how the atoms share the space.", "Our own script averages the atoms' charges, and gives any maximum of the density on a bond between two like atoms of a non-metal or metalloid to those atoms.", "Electrons between the atoms, as in an electride, count as an atom's unless the density has a maximum there."], "caution": "The crystal's structure or ground state is in some doubt; see the notes after the results.", "values": {"mean_charges_e": {"Rh": -0.57, "Zn": 0.24, "Ge": 0.34}, "mean_basin_volumes_Å3": {"Rh": 16.7, "Zn": 12.6, "Ge": 15.4}}, "structure": {"cell": {"a": 2.989, "c": 20.048}, "sites": [["Rh", "4e", 0, 0, 0.1288], ["Zn", "4e", 0, 0, 0.2889], ["Ge", "4e", 0, 0, 0.4389]], "relaxed_in": "r²SCAN", "starting_structure": "a calculated one from the Alexandria database"}, "ground_state": {"method": "r²SCAN", "program": "our DFT code", "energy_above_hull_meV_per_atom": 83, "magnetic_order": "antiferromagnetic", "kind_of_order_is_decided_in_this_method": false}, "notes_on_the_results": {"notes": ["The remaining notes are on the crystal's structure and ground state.", "The magnetic order is undecided, since the lowest states are too close to rank with confidence. Only some starts reach its moments, and DFT often gives such a metal moments that the real one lacks, so this one's may not be real."]}, "run_times": {"this_property": ["Our DFT code, r²SCAN single point with Bader charges (12 atoms, 576 k-points, spin-polarised): 27 s on 16 vCPUs (Intel Xeon)."]}}